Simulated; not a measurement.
{"formula": "VPd6Au2", "space_group": "P-62m", "property": "a calculation that gave no result", "of": {"calculation": "a calculation of field gradients", "settings": {"element": "Au", "spin_orbit": false}}, "method": {"name": "a calculation of field gradients, for the crystal as relaxed in r²SCAN", "program": "dft"}, "caution": "The crystal's structure or ground state is in some doubt; see the notes after the results.", "structure": {"cell": {"a": 7.598, "c": 2.784}, "sites": [["V", "1a", 0, 0, 0], ["Pd", "3f", 0.3435, 0, 0], ["Pd", "3g", 0.7155, 0, 0.5], ["Au", "2d", "1/3", "2/3", 0.5]], "relaxed_in": "r²SCAN", "starting_structure": "a calculated one from the Alexandria database"}, "ground_state": {"method": "r²SCAN", "program": "dft", "energy_above_hull_meV_per_atom": 13, "magnetic_order": "antiferromagnetic"}, "notes_on_the_results": {"notes": ["The electrons settled in another state when they were calculated again.", "The remaining notes are on the crystal's structure and ground state.", "Only some starts reach its moments, and DFT often gives such a metal moments that the real one lacks, so this one's may not be real."]}, "run_times": {"this_calculation": ["r²SCAN single point with electric field gradients, 3 runs (18 atoms, 972 k-points, spin-polarised, 800 eV cutoff): 4.2 to 5.7 min each on 16 vCPUs (AMD EPYC), summing to 14 min."]}}